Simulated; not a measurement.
{"property": "capture of carriers at a defect's level", "host": "wurtzite AlN", "formula": "AlN", "space_group": "P6_3mc", "defect": "Y on a site of Al next to an interstitial N", "symbol": "Y_Al–N_i", "level": "(+3/+2)", "method": "Every value is calculated by DFT, and not measured, in our plane-wave PAW DFT code. Each is under its method's name: the screened hybrid HSE06; DD-r²SCAN, which is r²SCAN with a share of 1/ε∞ = 0.236 of unscreened exact exchange; the middle-range hybrid HISS; or plain r²SCAN, whose gap is too narrow. The cell has 160 sites, on r²SCAN's lattice, with one mean-value k-point and smooth cutoffs centred on 480 eV (HSE06 and HISS) and 510 eV (DD-r²SCAN and r²SCAN). Each charge's start came from a search of many sites, shapes and spins in r²SCAN and HSE06, on an earlier build. HSE06 relaxed those starts. To find two states that a downhill path joins, one charge's structure is then given the other charge and relaxed. Each method relaxed both states at those spins, and followed each along the line through the minima, with closed shells kept unpolarised. Lower electronic states were searched for at both minima's structures, and not at the other points. The points take a looser SCF tolerance than the default, which moved a test's energy by under 0.2 meV. Where the carrier leaves its orbital on the defect, the difference of the two curves is extended as a straight line. Levels have Kumagai and Oba's correction (Phys. Rev. B 89, 195205), and count from that method's own band edges. The ions beyond the cell are added, as a second vibration that a point charge displaces, to the relaxation energies, Huang–Rhys factors, light, barriers and cross-sections. Cross-sections follow Alkauskas, Yan and Van de Walle (Phys. Rev. B 90, 075202), on each method's anharmonic curves. All take HSE06's electron–phonon coupling with the bands within 26 meV of the edge, uncorrected for the cell's charge, and a point charge's Sommerfeld factor at HSE06's harmonic mean mass. That analysis is by our own code. There is no spin–orbit coupling, dispersion term, vibrational entropy or narrowing of the gap by vibrations.", "lab_check": {"result": "This kind missed most of the marks that were set before it was compared with measurements. Only its levels passed. The figures are HSE06's, mostly for Si, Ge and GaN, and no gate oxide or silicon nitride was checked.", "levels": "Passed in HSE06 and DD-r²SCAN, and missed in the other two. 55 of 57 were found, and missed by 0.13 eV on average (10% of the gap), and by up to 0.67. DD-r²SCAN's missed by 0.13, HISS's by 0.18 and r²SCAN's by 0.28. Differences within a host missed by 0.14 eV, which is 90% of their mean size, though those over 0.2 eV had the right sign in 93% of pairs. The only three in oxides (Ga₂O₃ and ZnO) were all about 0.4 eV too shallow (34 to 71% of their depth). HSE06's gaps of GaN and AlN are 8% too narrow, and the other hybrids' 5 to 16% too wide. Oxides' gaps may be further off.", "relaxation_energies": "Missed. 20 were too large by 0.17 eV on average (53% of the measured mean), as an offset and not a factor, and the other hybrids' were larger still. In GaN about 0.07 eV of that comes from how the measured ones are defined. Changes within a host were good to 28%, and those over 0.1 eV had the right sign in 96% of pairs. Ten phonon energies were 37% too low, largely as they leave out the ions beyond the cell.", "light": "Missed. All 16 energies were too low, by 0.45 eV on average (17%; DD-r²SCAN's missed by 12% and HISS's by 11%) and by up to 1.3 in ZnO, though changes over 0.2 eV within a host all had the right sign. Ten widths in GaN were within 11% on average, but their order was unreliable.", "cross_sections": "Missed badly. 30 of 44 got a value. The 16 that release under three times their relaxation energy were off by a median factor of 10, and by up to 10⁵. The other 14 were off by a median factor of about 6,000, and by up to 10¹⁰ or more, nearly all too low, as were all 7 at attractive centres.", "barriers": "Missed. The cross-sections' own had a value for only 11, which missed by 0.02 eV on average, or as much as their size. Of the 16 classical barriers on the curves, 8 were under 0.1 eV, and the rest were 0.12 to 2.3 eV. So a high barrier or a small cross-section here doesn't show that the real capture is slow."}, "known_error": "A random sample, of 69 levels of 25 defects, was repeated in HSE06 in a cell about twice as large, at one k-point. In gaps over 2 eV the levels moved by 0.3% of the gap on average, the relaxation energies by 1.5% of their mean and the barriers by 5% of theirs. In narrower gaps those were 1.3%, 7% and 27%, the last mostly in a few cases. Cross-sections typically moved under twofold, but at worst by over 10⁵ (in Ge). By the later, fuller set of those repeats, about one in nine distances between the minima, and one in seven Huang–Rhys factors, moved by 10% or more. Searching 26 crossings in all coordinates changed their barriers by about 20% of their mean, and lowered 5 by over 0.1 eV. In a small cell, VASP's HSE06 repeated 172 sums of the two relaxation energies to 0.3% of their mean in the wider gaps, and to 0.5% in the narrower. In one more it ended in another electronic state, and was 55% higher. A barrier that rests on an extended curve is rough. Searching 61 defects again, with three times the random moves, found a lower state at 7 of their 183 stable charges (4%).", "definitions": "Q is the mass-weighted distance along the straight line from the higher charge's minimum (x = 0) to the lower's (x = 1). A charge's relaxation energy is its energy at the other's structure above its own minimum. Its phonon energy is from the cell's curvature along Q about that minimum, and its Huang–Rhys factor counts the phonons in its relaxation. A barrier on the curves is the least classical energy at which the two states meet, with the carrier at its band's edge. Tunnelling or a crossing off the line can make a real activation energy far lower, and a repulsive centre's field adds to it. Marcus's is (released − λ)²/4λ, for the mean relaxation energy λ, where the two are within twofold. A capture is inverted if it releases more than the final charge's relaxation energy. Light's energies are vertical ones, between the level and that band's edge. They're given where they lie in the gap and both charges keep the carrier on the defect, and don't show that it glows. A width is at half height, for a Gaussian. It takes one vibration along the line for all those in the cell, and so is narrower than they would give wherever soft and stiff ones both take part. A cross-section is for direct capture by many phonons alone, into one final structure, and is the coefficient over √(3kT/m), with the density-of-states mass. It leaves out capture through excited or hydrogen-like states, other vibrations, Auger capture and light, so a real one can be far larger. The carrier is taken to be in its band, though many oxides trap holes by themselves. A host's atom between the sites, with an empty site beside it, has sometimes just swung aside by about 1 Å, with its bonds whole. A small v is a vacancy.", "notes_with_values_in_HSE06_unless_they_name_another_method": ["Some of these results are doubtful; see the notes after them."], "band_gap_eV": {"HSE06": 5.59, "DD-r²SCAN": 6.65, "HISS": 6.62, "r²SCAN": 4.91}, "level_above_valence_band_eV": {"HSE06": 0.11, "DD-r²SCAN": 0.4, "HISS": 0.29, "r²SCAN": -0.31}, "distance_between_the_minima_u½Å": {"HSE06": 2.29, "DD-r²SCAN": 2.25, "HISS": 2.37, "r²SCAN": 2.06}, "longest_move_of_an_atom_Å": {"HSE06": 0.33, "DD-r²SCAN": 0.32, "HISS": 0.31, "r²SCAN": 0.33}, "part_of_each_relaxation_energy_from_ions_beyond_the_cell_eV": 0.2, "states": [{"charge": 3, "net_spin_μB": 0, "structure_in_HSE06": "One Y lies on a 4-fold site of Al, with 6 N at 2.11 to 3.04 Å. One N lies 0.97 Å from a 4-fold site of N, with 1 N at 1.12 Å, 1 Al at 1.91 Å and 1 Y at 2.46 Å. Those two atoms are 2.46 Å apart. Of the host's other atoms, these have drawn together: Al–Al from 3.07 to 2.56 Å and N–Al from 3.08 to 2.03 Å. Of the host's other atoms, these have drawn apart: Al–N from 1.90 to 3.01 Å.", "relaxation_energy_eV": {"HSE06": 1.03, "DD-r²SCAN": 1.07, "HISS": 1.19, "r²SCAN": 0.81}, "phonon_energy_meV": {"HSE06": 38, "DD-r²SCAN": 39, "HISS": 39, "r²SCAN": 38}, "Huang_Rhys_factor": {"HSE06": 24.0, "DD-r²SCAN": 24.0, "HISS": 27.0, "r²SCAN": 18.0}}, {"charge": 2, "net_spin_μB": 1, "structure_in_HSE06": "One Y lies on a 4-fold site of Al, with 6 N at 2.11 to 3.09 Å. One N lies 0.88 Å from a 4-fold site of N, with 1 N at 1.18 Å, 1 Al at 1.88 Å and 1 Y at 2.35 Å. Those two atoms are 2.35 Å apart. Of the host's other atoms, these have drawn together: N–Al from 3.08 to 2.14 Å. Of the host's other atoms, these have drawn apart: Al–N from 1.90 to 2.97 Å.", "relaxation_energy_eV": {"HSE06": 1.16, "DD-r²SCAN": 1.21, "HISS": 1.37, "r²SCAN": 0.93}, "phonon_energy_meV": {"HSE06": 41, "DD-r²SCAN": 43, "HISS": 44, "r²SCAN": 40}, "Huang_Rhys_factor": {"HSE06": 25.0, "DD-r²SCAN": 25.0, "HISS": 28.0, "r²SCAN": 20.0}}], "electron_capture": {"reaction": "Y_Al–N_i(+3) + e⁻ → Y_Al–N_i(+2)", "centre": "attractive", "energy_released_eV": {"HSE06": 5.49, "DD-r²SCAN": 6.25, "HISS": 6.33, "r²SCAN": 5.21}, "barrier_rests_on_an_extended_curve_in": "HSE06, DD-r²SCAN, HISS and r²SCAN", "barrier_on_the_curves_eV": {"HSE06": "over 2.5", "DD-r²SCAN": "over 2.5", "HISS": "over 2.5", "r²SCAN": "over 2.5"}, "Marcus's_barrier_eV": {"HSE06": "over 2.5", "DD-r²SCAN": "over 2.5", "HISS": "over 2.5", "r²SCAN": "over 2.5"}, "emitted_light_eV": {"HSE06": 4.32, "DD-r²SCAN": 5.04, "HISS": 4.96, "r²SCAN": 4.28}, "its_width_at_0_K_eV": {"HSE06": 0.54, "DD-r²SCAN": 0.56, "HISS": 0.59, "r²SCAN": 0.49}, "doubts_on_the_cross_section": "In HSE06 the capture releases over three times its relaxation energy, where one vibration gives far too little, and other routes usually take over. An attractive centre often captures much faster through its hydrogen-like states.", "direct_multiphonon_cross_section_at_300_K_cm²": {"HSE06": "under 1e-24", "DD-r²SCAN": "under 1e-24", "HISS": "under 1e-24", "r²SCAN": "under 1e-24"}, "in_HSE06": {"coupling_eV_per_u½Å": 0.058, "coupling_taken_at": "Y_Al–N_i(+2)", "Sommerfeld_factor_at_300_K": 33.0}}, "hole_capture": {"reaction": "Y_Al–N_i(+2) + h⁺ → Y_Al–N_i(+3)", "centre": "repulsive", "energy_released_eV": {"HSE06": 0.11, "DD-r²SCAN": 0.4, "HISS": 0.29, "r²SCAN": -0.31}, "Marcus's_barrier_eV": {"HSE06": 0.22, "DD-r²SCAN": 0.12, "HISS": 0.19, "r²SCAN": 0.4}, "absorbed_light_that_frees_the_carrier_eV": {"HSE06": 1.27, "DD-r²SCAN": 1.61, "HISS": 1.66, "r²SCAN": 0.62}, "doubts_on_the_cross_section": "With the coupling at Y_Al–N_i(+2) instead, HSE06 gives 5.3e-23 cm². A point charge overstates the repulsion of so heavy or weakly screened a carrier.", "direct_multiphonon_cross_section_at_300_K_cm²": {"HSE06": "under 1e-24", "DD-r²SCAN": 3.2e-23, "HISS": 2.1e-24, "r²SCAN": "under 1e-24"}, "in_HSE06": {"coupling_eV_per_u½Å": 0.0071, "coupling_taken_at": "Y_Al–N_i(+3)", "Sommerfeld_factor_at_300_K": 4.3e-06}}, "agreement_between_methods": {"the_level_lies": {"in the gap's lower half": "HSE06, DD-r²SCAN and HISS", "outside the gap": "r²SCAN"}, "the_lower_barrier_on_the_curves_is": {"the hole's": "HSE06, DD-r²SCAN, HISS and r²SCAN"}, "the_electron's_capture_is": {"inverted": "HSE06, DD-r²SCAN, HISS and r²SCAN"}, "the_hole's_capture_is": {"not inverted": "HSE06, DD-r²SCAN, HISS and r²SCAN"}, "range_of_λ_among_the_hybrids_as_percent_of_its_mean": 16}, "atoms_in_HSE06": {"orbital_that_takes_the_carrier": "By Löwdin's projections at x = 0.5 and one k-point, which can make like atoms differ, it has 40% on N1 (mostly p), 26% on N2 (mostly p) and 8% on N7 (mostly p), and 2% on the half of the atoms that is furthest from the defect.", "bonds_and_near_distances_that_change_most_Å_from_+3_to_+2": ["Al2–N2 2.130 → 1.963", "Al3–N2 2.133 → 2.006", "N9–Al1 2.033 → 2.144", "N1–Y1 2.456 → 2.350", "Y1–N2 2.496 → 2.420", "N1–N2 1.124 → 1.182"], "columns": "atom | place at x = 0, in Å from the defect's middle | move to x = 1, in Å | moments at x = 0 and 1, in μB | Bader charges likewise", "nearest_atoms": ["Y1 | 0.86 -0.51 0.71 | 0.09 -0.04 0.04 | 0.00 0.03 | 2.00 2.00", "N1 | -0.86 0.51 -0.71 | 0.31 0.11 0.08 | 0.00 0.46 | -0.28 -0.47", "N2 | -1.26 0.74 0.32 | 0.14 -0.08 0.09 | 0.00 0.28 | -0.42 -0.76", "Al1 | -0.56 0.33 -2.58 | -0.02 -0.01 0.09 | 0.00 0.03 | 2.51 2.50", "N3 | 2.67 0.43 0.12 | 0.04 0.02 -0.01 | 0.00 0.00 | -2.31 -2.31", "N4 | 0.97 -2.54 0.12 | 0.00 -0.03 -0.02 | 0.00 0.00 | -2.31 -2.32", "N5 | 0.95 -0.55 2.86 | 0.00 0.00 0.04 | 0.00 0.00 | -2.33 -2.34", "N6 | -0.59 2.19 -2.37 | -0.02 0.01 -0.02 | 0.00 0.00 | -2.33 -2.34", "N7 | -2.18 -0.58 -2.37 | -0.01 -0.01 -0.02 | 0.00 0.04 | -2.33 -2.45", "Al2 | -2.58 -0.78 1.00 | 0.12 0.11 -0.07 | 0.00 0.03 | 2.46 2.47", "Al3 | -0.61 2.65 1.01 | -0.01 -0.14 -0.02 | 0.00 0.03 | 2.46 2.47", "N8 | -3.75 0.35 0.19 | -0.02 0.01 0.00 | 0.00 0.03 | -2.41 -2.45", "N9 | -0.56 0.33 -4.61 | -0.01 0.00 -0.02 | 0.00 0.00 | -2.52 -2.51"]}, "curves_in_HSE06": {"columns": "x | Q in u½Å | the cell's energy in eV above its own minimum, of Y_Al–N_i(+3) | of Y_Al–N_i(+2). Brackets mark a point that the curve leaves out, as one charge's electrons are changing their state there or before it, and a dash one that wasn't obtained.", "points": ["-1.58 | -3.61 | 2.627 | –", "-1.19 | -2.72 | 1.423 | –", "-0.80 | -1.83 | 0.615 | –", "-0.40 | -0.91 | 0.147 | (1.617)", "0.00 | 0.00 | 0.000 | 0.963", "0.25 | 0.57 | 0.055 | 0.567", "0.50 | 1.14 | 0.218 | 0.260", "0.75 | 1.72 | 0.480 | 0.067", "1.00 | 2.29 | 0.830 | 0.000", "1.36 | 3.12 | 1.456 | 0.145", "1.74 | 3.99 | (2.159) | 0.593", "2.15 | 4.92 | (2.965) | 1.379", "2.61 | 5.96 | – | 2.535"]}, "host_crystal": {"primitive_cell_Å": ["3.1071 0.0000 0.0000", "-1.5536 2.6908 0.0000", "0.0000 0.0000 4.9789"], "supercell_matrix": [[-4, 0, 0], [1, -2, 2], [2, 5, 0]], "nearest_image_Å": 12.4, "means_over_directions_in_r²SCAN": {"optical_permittivity": 4.24, "static_permittivity": 8.23, "mean_longitudinal_optical_phonon_meV": 113}, "masses_of_one_band_and_valley_in_HSE06": {"electron": {"density_of_states": 0.3, "harmonic_mean": 0.3}, "hole": {"density_of_states": 1.6, "harmonic_mean": 0.64}}}, "notes_on_the_results": {"notes_with_values_in_HSE06_unless_they_name_another_method": ["This Y_Al–N_i(+3) lies 0.11 eV above the lowest that was found at that charge, and so is metastable. The level between the two charges' lowest states is at 0.22 eV from the valence band's edge.", "In r²SCAN the level lies outside the gap, so one of the two charges would give up its carrier to a band."]}, "run_times": ["HSE06 relaxation and search for lower electronic states in our DFT code, 4 runs (161 atoms): 20 to 23 s each on one H100.", "HSE06 in our DFT code: both charges' relaxations, the points of both curves, and the searches for lower electronic states (161 atoms): 133 s on one H100.", "HSE06 relaxation of the perfect supercell, and band edges in the primitive cell, in our DFT code (160 atoms): 16 s on one H200.", "HSE06 electron–phonon couplings with the band edges in our DFT code (161 atoms): 85 s on one H100.", "DD-r²SCAN in our DFT code: both charges' relaxations, the points of both curves, and the searches for lower electronic states (161 atoms): 164 s on one H100.", "DD-r²SCAN relaxation of the perfect supercell, and band edges in the primitive cell, in our DFT code (160 atoms): 17 s on one H200.", "HISS in our DFT code: both charges' relaxations, the points of both curves, and the searches for lower electronic states (161 atoms): 176 s on one H100.", "HISS relaxation of the perfect supercell, and band edges in the primitive cell, in our DFT code (160 atoms): 34 s on one H200.", "r²SCAN in our DFT code: both charges' relaxations, the points of both curves, and the searches for lower electronic states (161 atoms): 745 s on 32 vCPUs (AMD EPYC 9755).", "r²SCAN relaxation of the perfect supercell, and band edges in the primitive cell, in our DFT code (160 atoms): 12 s on one H200."]}